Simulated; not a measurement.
{"formula": "Sc2Hf2Al", "space_group": "Cmcm", "property": "orbital make-up of the electronic states", "method": {"name": "r²SCAN, with Löwdin's projections of the states", "program": "our DFT code", "known_error": "In our tests on 61 crystals, our DFT code and VASP agreed within 0.05 eV on a centre and 1 point on a share nine times in ten, but another choice of orbitals often changes a share by 10 to 60% of itself, and typically moves a centre by 0.1 eV, or by 0.3 for an early metal's d and 0.7 for a metal's p."}, "notes": ["Our DFT code projects the states on free atoms' orbitals, made orthogonal by Löwdin's method, and our own script averages over energy, so counts and shares are approximate.", "A shell's centre is the mean energy of the middle 80% of its filled states, over all its element's atoms, and its marks are the means around their 10% and 90% points. Its count includes its share of the bonds, so a formally empty shell has one too.", "Energies are from the Fermi level, and states are counted down to −17 eV. A shell may have gaps between its marks, so its centre is a mean and needn't be a level. Weight in a distant band can pull a mark far out, and the centre too.", "Densities of states are of both spins, and are converged to about 5%, except beside narrow peaks and in dips. Those at the Fermi level are averaged over about 0.1 eV, so beside a steep edge they take in its tail.", "The rest of the states lies in shells that aren't named, such as most elements' outer s, or in no orbital, as between the atoms. Most metals' empty p shells aren't projected on, so their neighbours' counts and shares take in part of that weight.", "The d shell of Sc is wide enough to take in part of the neighbours' states, so its weight in the filled states and at the Fermi level can be too high.", "These states are calculated without spin–orbit coupling, which would split Hf 5d."], "caution": "The crystal's structure or ground state is in some doubt; see the notes after the results.", "structure": {"cell": {"a": 4.334, "b": 22.735, "c": 4.346}, "sites": [["Sc", "4c", 0, 0.0544, 0.25], ["Sc", "4c", 0, 0.4433, 0.25], ["Hf", "4c", 0, 0.2504, 0.25], ["Hf", "4c", 0, 0.8452, 0.25], ["Al", "4c", 0, 0.6537, 0.25]], "relaxed_in": "r²SCAN", "starting_structure": "a calculated one from the Alexandria database"}, "values": {"filled_shells": {"Sc 3d": {"electrons_per_atom": 1.9, "centre_eV": -1.05, "lower_mark_eV": -2.6, "upper_mark_eV": -0.2}, "Hf 5d": {"electrons_per_atom": 3.1, "centre_eV": -1.64, "lower_mark_eV": -4.0, "upper_mark_eV": -0.4}, "Al 3p": {"electrons_per_atom": 2.5, "centre_eV": -2.4, "lower_mark_eV": -4.5, "upper_mark_eV": -0.8}}, "states_at_the_fermi_level_per_eV_per_atom": 0.8, "mean_states_per_eV_per_atom_in_ranges_from_the_fermi_level": {"−1.5 to 0 eV": 0.96, "−0.3 to 0 eV": 0.81, "0 to 0.3 eV": 0.93, "0 to 1.5 eV": 1.07}, "shares_at_the_fermi_level_percent": {"Sc 3d": 51, "Hf 5d": 33, "Al 3p": 5, "the rest": 11}, "states_at_the_fermi_level_per_eV_per_atom_of_its_element": {"Sc 3d": 1.02, "Hf 5d": 0.65, "Al 3p": 0.2}}, "ground_state": {"method": "r²SCAN", "program": "our DFT code", "energy_above_hull_meV_per_atom": 72, "magnetic_order": "antiferromagnetic"}, "notes_on_the_results": {"notes": ["Within 1.5 eV of the Fermi level the density of states, per eV and atom and averaged over about 0.1 eV, is highest (1.31) at +0.60 eV. Within 1.5 eV of the Fermi level it is lowest (0.68) at −1.05 eV.", "The remaining notes are on the crystal's structure and ground state.", "Only some starts reach its moments, and DFT often gives such a metal moments that the real one lacks, so this one's may not be real."]}, "run_times": {"this_property": ["Our DFT code, r²SCAN single point with density of states (20 atoms, 96 k-points, 720-point k-mesh for the density of states, spin-polarised): 10 min on 16 vCPUs (Intel Xeon)."]}}